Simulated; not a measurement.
{"formula": "Tl3Ac2ScSe6", "space_group": "C2/m", "property": "electric field gradients and quadrupole couplings", "method": {"name": "r²SCAN+rVV10", "program": "dft", "known_error": "In our tests on 74 crystals, 83 quadrupole couplings of various elements lay typically 10% from the measured ones, and within 25% four times in five, though small ones can be far off."}, "notes": ["The gradients are for atoms at rest. Vzz is the tensor's principal value of largest size. A coupling is the size of eQVzz/h, for the isotope's tabulated quadrupole moment Q (Stone, IAEA, INDC(NDS)-0833, 2021). A site's number counts its element's sites in the structure's order.", "Spin–orbit coupling is left out, which can move the gradients at and beside Tl. In our tests it moved some heavy elements' by next to nothing, and Bi's in Bi₂Se₃ by over half.", "We haven't compared a gradient at Tl1, Tl2 and Ac with measurement, so the known error doesn't cover it.", "The remaining notes are on the crystal's structure and ground state.", "The gap in r²SCAN+rVV10 is typically 20 to 30% too narrow, by our tests."], "caution": "Some of these results are doubtful; see the notes after them.", "values": {"sites": {"Tl1": {"Vzz_1e21_V_per_m2": 9.82, "asymmetry": 0.91}, "Tl2": {"Vzz_1e21_V_per_m2": -6.55, "asymmetry": 0.02}, "Sc": {"Vzz_1e21_V_per_m2": 1.03, "asymmetry": 0.22, "Vzz_axis": "towards a neighbouring Se", "isotope": "45Sc", "quadrupole_coupling_size_MHz": 5.5, "highest_NQR_line_MHz": 1.17}, "Ac": {"Vzz_1e21_V_per_m2": 11.9, "asymmetry": 0.29}, "Se1": {"Vzz_1e21_V_per_m2": 4.28, "asymmetry": 0.39}, "Se2": {"Vzz_1e21_V_per_m2": 3.55, "asymmetry": 0.35}}}, "structure": {"cell": {"a": 7.551, "b": 13.001, "c": 7.982, "beta": 108.17}, "sites": [["Tl", "2a", 0, 0, 0], ["Tl", "4g", 0, 0.3297, 0], ["Sc", "2d", 0, 0.5, 0.5], ["Ac", "4h", 0, 0.1662, 0.5], ["Se", "4i", 0.2703, 0, 0.7189], ["Se", "8j", 0.22, 0.3498, 0.7088]], "relaxed_in": "r²SCAN+rVV10", "starting_structure": "a calculated one from the Alexandria database"}, "ground_state": {"method": "r²SCAN+rVV10", "program": "dft", "energy_above_hull_meV_per_atom": 51, "magnetic_order": "none"}, "notes_on_the_results": {"notes": ["Where the asymmetry is near 1, Vzz's sign and axis say little."]}, "run_times": {"this_property": ["r²SCAN+rVV10 single point with electric field gradients (12 atoms, 96 k-points): 21 s on 16 vCPUs (Intel Xeon)."]}}